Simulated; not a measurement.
{"formula": "BaHgSe2", "space_group": "Pmc2_1", "property": "relaxed structure and ground state", "method": {"name": "vdW-DF2", "program": "VASP 6.6.1", "in_general": "The crystal is relaxed with density functional theory in VASP, a plane-wave PAW code, using vdW-DF2, a nonlocal van der Waals functional, with spin. DFT starts from a learned potential's guess (PET-MAD or PET-OMat) where that lies near the starting structure, and from the starting structure too where the guess goes far. A few collinear magnetic orders are tried wherever a moment survives, and the relaxation keeps the starting symmetry unless such an order lowers it. All this is at 0 K, for perfectly ordered crystals, without zero-point energy, spin–orbit coupling or a Hubbard U. VASP gives the energies, forces and stresses, and our own optimiser moves the atoms and the cell, with the stress corrected for the finite cutoff."}, "values": {"volume_Å3_per_atom": 34.99, "density_g_per_cm3": 5.88, "formation_energy_eV_per_atom": -1.151, "band_gap_eV": 0.77, "least_direct_gap_eV": 0.8, "magnetic_order": "none"}, "structure": {"cell": {"a": 4.531, "b": 15.598, "c": 7.92}, "sites": [["Ba", "2a", 0, 0.102, 0], ["Ba", "2a", 0, 0.3903, 0.3289], ["Hg", "2b", 0.5, 0.1449, 0.5023], ["Hg", "2b", 0.5, 0.3533, 0.8459], ["Se", "2a", 0, 0.2281, 0.6264], ["Se", "2b", 0.5, 0.016, 0.276], ["Se", "2b", 0.5, 0.2607, 0.1174], ["Se", "2b", 0.5, 0.4715, 0.6163]], "relaxed_in": "vdW-DF2", "starting_structure": "a measured one from the Crystallography Open Database", "before_relaxation": {"space_group": "Pmc2_1", "cell": {"a": 4.358, "b": 14.881, "c": 7.59}, "sites": [["Ba", "2a", 0, 0.1017, 0], ["Ba", "2a", 0, 0.3917, 0.322], ["Hg", "2b", 0.5, 0.1423, 0.5058], ["Hg", "2b", 0.5, 0.3504, 0.8371], ["Se", "2a", 0, 0.2247, 0.6183], ["Se", "2b", 0.5, 0.0166, 0.2766], ["Se", "2b", 0.5, 0.2608, 0.1106], ["Se", "2b", 0.5, 0.4703, 0.612]]}}, "measured": ["Measured at 153 K: a = 4.358 Å, b = 14.881 Å and c = 7.590 Å (Li et al., Journal of the American Chemical Society, 2016; COD 4125072). The relaxed volume is 13.7% larger. In the measured cell, the relaxed fractional coordinates put every atom within 0.07 Å of its measured place."], "notes_on_the_results": {"notes": ["Relaxed BaHgSe₂: space group Pmc2_1, 16 atoms in the primitive cell, 34.99 Å³ per atom, 5.88 g/cm³", "Neighbours: Ba1 has 7 Se (4 at 3.42, 2 at 3.48 and 1 at 3.55 Å). Ba2 has 7 Se at 3.45 to 3.55 Å. Hg1 has 4 Se (1 at 2.69, 2 at 2.79 and 1 at 3.32 Å) [HgSe₄, with angles of 83, 97, 109 and 126°; 1 more Se at 3.54 Å]. Hg2 has 2 Se at 2.59 Å (168° apart) [3 more Se at 3.46 to 3.47 Å]. Se1 has 2 Hg at 2.79 Å (109° apart) and 2 Ba at 3.46 and 3.55 Å. Se2 has 2 Hg at 2.69 and 3.32 Å and 4 Ba at 3.42 Å. Se3 and Se4 have 1 Hg at 2.59 Å and 4 Ba at 3.45 to 3.55 Å.", "Formation energy: −1.151 eV per atom, from bcc Ba (space group Im-3m), fcc Hg (space group Fm-3m, not its usual form) and trigonal Se (space group P3_121).", "Magnetism: no moments survive from a start with parallel spins.", "Band gap (vdW-DF2): 0.77 eV, indirect, from Γ to the zone-boundary point k = (0, 0.5, 0). At their nearest, the two edges' k-points lie 0.20 Å⁻¹ apart. The least direct gap is 0.80 eV, at the zone-boundary point k = (0, 0.5, 0). Here k is in the reciprocal axes of the conventional cell."]}, "run_times": {"this_calculation": ["VASP, vdW-DF2 single point, 3 runs (16 atoms): from 77 s (8 k-points, spin-polarised, light settings) to 3.2 min (48 k-points) on 32 vCPUs (AMD EPYC), summing to 7.6 min.", "The learned potential PET-OMat, finite-difference Hessian to precondition DFT's relaxation (16 atoms): 12 s on 4 vCPUs (AMD EPYC).", "VASP, vdW-DF2 relaxation (16 atoms, 24 k-points, 5 steps): 6.4 min on 32 vCPUs (AMD EPYC).", "VASP, vdW-DF2 single point with band energies (16 atoms, 40 k-points, bands at 87 k-points): 8.6 min on 32 vCPUs (AMD EPYC).", "Together these used 12 vCPU-hours."]}}